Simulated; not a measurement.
{"formula": "Pt5GeSb", "space_group": "P4/mmm", "property": "Mössbauer parameters", "of": {"nucleus": "121Sb"}, "method": {"name": "r²SCAN", "program": "dft", "known_error": "In our tests its isomer shifts missed 16 measured ones by 0.5 mm/s on average, and its quadrupole couplings missed 83 measured ones of various elements, three of them Sb's, by 10% in the median."}, "notes": ["The parameters are for atoms at rest. Velocities are for the γ ray of 37.13 keV. The coupling is eQVzz, for the ground level's tabulated quadrupole moment Q of −543 mb (Stone, IAEA, INDC(NDS)-0833, 2021).", "The isomer shift is against InSb, from the density at the nucleus by a straight line that is fitted to the measured shifts of 16 sites. In our tests that line put InSb itself at +0.47 mm/s, and not at zero. How well it ranks similar crystals hasn't been tested.", "Spin–orbit coupling is left out, which can move the gradients at and beside Pt and Sb. In our tests it moved some heavy elements' by next to nothing, and Bi's in Bi₂Se₃ by over half."], "caution": "Some of these results are doubtful; see the notes after them.", "structure": {"cell": {"a": 3.927, "c": 7.691}, "sites": [["Pt", "1a", 0, 0, 0], ["Pt", "4i", 0, 0.5, 0.259], ["Ge", "1c", 0.5, 0.5, 0], ["Sb", "1b", 0, 0, 0.5]], "relaxed_in": "r²SCAN", "starting_structure": "a guess, made by putting other elements into a known structure and scaling its cell"}, "values": {"sites": {"Sb": {"isomer_shift_mm_per_s": 2.92, "quadrupole_coupling_mm_per_s": 1.23, "Vzz_1e21_V_per_m2": -2.81, "asymmetry": 0, "Vzz_axis": "along c"}}}, "ground_state": {"method": "r²SCAN", "program": "dft", "energy_above_hull_meV_per_atom": 108, "magnetic_order": "none"}, "notes_on_the_results": {"notes": ["At Sb, a coarser mesh of k-points changes the quadrupole coupling by 0.06 mm/s.", "By Löwdin's projections, Sb's valence shell holds 1.55 s and 3.32 p electrons, of which the p orbital along the axis of Vzz holds 1.13 electrons, and the two across it 1.09 each on average. These counts move charge from anions to cations, so they compare only between sites with like neighbours, and to about 0.03 electron. In our tests an imbalance of under 0.2 electron followed the gradient poorly. In a few test crystals an s electron was worth about −19 mm/s of shift, and a p electron +1.", "The remaining notes are on the crystal's structure and ground state.", "Another structure of this formula, one built by analogy in space group P4/mmm too but with its atoms arranged differently, lies 53 meV per atom below the crystal."]}, "run_times": {"this_property": ["r²SCAN single point with electric field gradients (7 atoms, 3,388 k-points): 8 s on 16 vCPUs (AMD EPYC).", "r²SCAN single point with electric field gradients (7 atoms, 1,536 k-points): 43 s on 4 vCPUs (Intel Xeon).", "r²SCAN single point (7 atoms, 810 k-points): 26 s on 4 vCPUs (Intel Xeon).", "Together these used 6.7 vCPU-minutes."]}}